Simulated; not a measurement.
{"formula": "Al7BN8", "space_group": "Cm", "property": "a dopant's or impurity's charge states, levels and formation energy", "of": {"defect": "Ca on B's site"}, "series": ["Guests on B's site in Al7BN8 (Cm)", "Ca on B's site in different crystals"], "results": {"r²SCAN": {"method": {"name": "r²SCAN supercell at one k-point, searched from several starting structures in PBEsol, corrected for its size, and set against HSE06's band edges, with the energies of the states that are stable or nearly so from a larger supercell of 240 atoms", "program": "VASP 6.6.1 for the supercells and the alignment of the band edges, and our DFT code for the host's permittivities, gap in HSE06 and competing phases, with our own scripts for the search, the relaxations and the size correction", "known_error": "As it's run here, 23 levels of single acceptors were 0.20 eV from measured ones on average, or 48% of their mean depth, and mostly too deep. It gave no value for 1 more, which may be the harder ones. The tests of the method as it's run here weren't blind: the calculation, and our rules for which values count, were refined after results on those cases had been seen, though nothing was fitted to them. With earlier builds and no larger supercell, a blind test missed our pass mark on 15 acceptors, whose depths were 0.20 eV from measured ones on average (75% of the mean depth), and mostly too large. Localised holes have come out as much as 0.8 eV too deep, which for Zn in Ga₂O₃ was 108% of the measured depth. Formation energies were checked only for 8 interstitial 3d metals in Si, and were 0.43 eV (16%) from measured ones on average, and mostly too low.", "formation_energies": "They are VASP's, all lowered by 0.12 eV, which is our DFT code's difference from it on single points at a charge of −1, each with its own elements. That is because VASP's PAW files here are lighter."}, "values": {"host_band_gap_in_HSE06_eV": 5.08, "stable_charges": [0, -1], "further_charges_may_be_stable": true, "transition_levels": [{"charges": "0/-1", "rests_on": "the carrier's orbital in the distorted cell without it, which avoids self-interaction", "above_valence_band_eV": 0.95, "below_conduction_band_eV": 4.13, "kind": "hole localised at the defect"}], "formation_energy_with_fermi_level_at_valence_band_top_eV": {"0": 0.58, "-1": 1.53}, "formation_energy_with_fermi_level_in_mid_gap_eV": -1.01, "growth_for_these_energies": {"favours_the_defect": "most", "chemical_potentials_from_elements_at_0_K_eV": {"Ca": -1.53, "B": -1.72}, "in_equilibrium_with": ["the phases into which the crystal would decompose, in its place", "N₂ gas at 1000 K and 1 bar", "solid Ca₃B₂N₄ from the Materials Project", "solid BN from the Materials Project"]}, "unpaired_electrons": {"0": 1, "-1": 0}, "capture_of_a_carrier": {"charge_before": 0, "captures": "electron", "zero_phonon_line_eV": 4.13, "relaxation_energy_eV": 0.69, "mean_phonon_energy_meV": 82, "huang_rhys_factor": 8.4, "classical_barrier_to_nonradiative_capture_eV": 4.31, "emission_peak_if_radiative_eV": 3.45, "emission_width_at_300_K_eV": 0.58}}, "bader_charges": {"method": "Bader's partition of r²SCAN's density in our DFT code, on VASP's structures and spins, in units of e. They are usually much smaller than formal charges.", "by_the_cell's_charge": {"−1": {"guest": 1.43, "atom_that_it_replaces": 2.16, "nearest_neighbours": [{"element": "N", "count": 4, "mean_charge": -2.41, "in_the_perfect_crystal": -2.41}]}}}, "second_code": {"method": "Our DFT code repeated the stable states in r²SCAN as single points on VASP's structures and spins, with its own PAW files and its own energies of the elements. It then searched each for a lower electronic state, with the spin free and the atoms held. The structures, the band edges, any change in a larger supercell and any hydrogen-like estimate are taken from the first calculation, so those aren't checked. For a localised carrier only the closed shell at its structure was repeated, since its energy is taken from that.", "levels_above_valence_band": {"(0/−1)": {"VASP_eV": 0.95, "dft_eV": 0.92, "difference_as_percent_of_the_gap": -0.7}}, "formation_energy_from_the_elements_in_mid_gap": {"VASP_eV": -0.7, "dft_eV": -0.82, "difference_as_percent": -16.9}, "search_by_charge": {"−1": "It found no state more than 0.05 eV lower."}}}, "HSE06": {"method": {"name": "HSE06 supercell at one k-point, with the atoms relaxed from where r²SCAN left them after a search in PBEsol, and from its own state with a further hole, and corrected for its size, with r²SCAN's changes of energy in a larger supercell of 240 atoms", "program": "Our DFT code, after the semilocal runs in VASP 6.6.1, with our own scripts for the search, the relaxations and the size correction", "known_error": "As it's run here, 22 levels of single acceptors were 0.12 eV from measured ones on average, or 29% of their mean depth. It gave no value for 2 more, which may be the harder ones. The tests of the method as it's run here weren't blind: the calculation, and our rules for which values count, were refined after results on those cases had been seen, though nothing was fitted to them. It usually binds a localised hole less deeply than the study in r²SCAN does."}, "values": {"host_band_gap_eV": 5.04, "stable_charges": [1, 0, -1], "further_charges_may_be_stable": true, "transition_levels": [{"charges": "+1/0", "above_valence_band_eV": 0.13, "below_conduction_band_eV": 4.91}, {"charges": "0/-1", "above_valence_band_eV": 0.5, "below_conduction_band_eV": 4.54}], "capture_of_a_carrier": {"charge_before": 0, "captures": "electron", "zero_phonon_line_eV": 4.54, "relaxation_energy_eV": 0.81, "mean_phonon_energy_meV": 81, "huang_rhys_factor": 10.0, "classical_barrier_to_nonradiative_capture_eV": 4.29, "emission_peak_if_radiative_eV": 3.73, "emission_width_at_300_K_eV": 0.63}}}, "DD-RSH-CAM": {"method": {"name": "DD-RSH-CAM supercell at one k-point, with the atoms relaxed from where r²SCAN left them after a search in PBEsol, and from its own state with a further hole, and corrected for its size, with r²SCAN's changes of energy in a larger supercell of 240 atoms", "program": "Our DFT code, after the semilocal runs in VASP 6.6.1, with our own scripts for the search, the relaxations and the size correction", "known_error": "As it's run here, 20 levels of single acceptors were 0.53 eV from measured ones on average, or 122% of their mean depth, and mostly too deep. We count that as a miss. It gave no value for 4 more, which may be the harder ones. The tests of the method as it's run here weren't blind: the calculation, and our rules for which values count, were refined after results on those cases had been seen, though nothing was fitted to them. Localised holes have come out over 1 eV too deep, which for Li in MgO is over 150% of the measured depth."}, "values": {"host_band_gap_eV": 5.89, "stable_charges": [1, 0, -1], "further_charges_may_be_stable": true, "transition_levels": [{"charges": "+1/0", "above_valence_band_eV": 0.75, "below_conduction_band_eV": 5.15}, {"charges": "0/-1", "above_valence_band_eV": 1.12, "below_conduction_band_eV": 4.78}], "capture_of_a_carrier": {"charge_before": 0, "captures": "electron", "zero_phonon_line_eV": 4.78, "relaxation_energy_eV": 0.86, "mean_phonon_energy_meV": 81, "huang_rhys_factor": 10.6, "classical_barrier_to_nonradiative_capture_eV": 4.45, "emission_peak_if_radiative_eV": 3.92, "emission_width_at_300_K_eV": 0.65}}}}, "agreement": "The functionals r²SCAN, HSE06 and DD-RSH-CAM agree that this defect can turn negative (an acceptor level), but not on whether it can also turn positive (a donor level): in r²SCAN it is stable at a charge of 0 and −1; in HSE06 and DD-RSH-CAM at +1, 0 and −1. A level counts here however deep it is, and needn't dope the crystal. Further charges may be stable in each. Of the levels that can be compared, (+1/0) differs most: HSE06 and DD-RSH-CAM put it 3% and 13% of the way up their gaps, and differ by 10% of the gap. These results aren't independent: the hybrids start from r²SCAN's structures and spins, from each other's, or from their own with a further hole, and try no other charge, and r²SCAN takes HSE06's band edges. At a charge of +1 their spins differ, with a net moment of 0 μB in r²SCAN, 2 μB in HSE06 and 2 μB in DD-RSH-CAM.", "formation_energy_from_the_elements_in_mid_gap": {"about": "The guest comes from its element at 0 K, and any atom that it replaces returns to its own, so no compound limits their chemical potentials. The Fermi level is in the middle of HSE06's gap, and each method has its own lowest charge there. The elements have r²SCAN's structures and magnetic orders in each method, but for weak moments and moves worth under 0.05 eV, and any change that r²SCAN found in a larger supercell is added in each, unless the notes on HSE06 say otherwise. Unless it's noted otherwise, the r²SCAN and rev-vdW-DF2 values are VASP's, shifted by our DFT code's difference from it on single points in r²SCAN. The HSE06 value comes from the same code and supercells as its levels, with no dispersion forces. The rev-vdW-DF2 value comes from single points in VASP on r²SCAN's structures and spins, at each charge within 0.5 eV of the lowest in r²SCAN. HSE06's and rev-vdW-DF2's formation energies haven't been checked against measurements.", "r²SCAN": {"program": "VASP, shifted towards our DFT code", "charge": -1, "energy_eV": -0.82}, "HSE06": {"program": "our DFT code", "charge": -1, "energy_eV": -0.74, "by_charge_with_fermi_level_at_valence_band_top_eV": {"+1": 1.14, "0": 1.28, "−1": 1.78}}, "rev-vdW-DF2": {"program": "VASP, shifted towards our DFT code", "charge": -1, "energy_eV": -0.62}, "agreement": {"on_the_sign": "they agree", "spread_eV": 0.2, "spread_as_percent_of_the_mean_size": 28}}, "explaining_quantities": {"about": "These are for the first supercell, and the charges that came out stable, except those whose energy is only an estimate. Each functional relaxes from the last one's structure, and stops once it's predicted to gain under 8 meV more (16 in r²SCAN, after its first step), so distances may be a few hundredths of an Å off its own minimum, or still the last one's. One k-point can split bonds that should be equal, by as much as 6% for a soft centre in a narrow gap, and so a splitting of that size doesn't show a real distortion. A guest's move off its site may be false too. Orbitals are Kohn–Sham ones at the supercell's one k-point, which misses the band edges, and count from that functional's own valence-band top with no correction for the cell's charge, so they aren't transition levels. The nearest atoms needn't all be bonded.", "host_band_edges_on_r²SCAN's_structure_with_the_mean_potentials_aligned": {"r²SCAN": {"valence_band_top_eV": 0.0, "conduction_band_bottom_eV": 4.35}, "HSE06": {"valence_band_top_eV": -0.65, "conduction_band_bottom_eV": 4.43}}, "host_static_permittivity_in_r²SCAN_principal_values": [8.9, 9.5, 9.6], "r²SCAN": {"moments_and_shares": "within VASP's atomic spheres", "nearest_atoms_of_the_replaced_atom_Å": {"N": [1.63, 1.68, 1.71, 1.71]}, "by_charge": {"0": {"nearest_atoms_Å": {"N": [2.23, 2.24, 2.24, 2.31]}, "guest_off_its_site_Å": 0.13, "largest_move_of_a_host_atom_Å": 0.59, "percent_of_the_trapped_carrier_on_the_guest": 8}, "-1": {"nearest_atoms_Å": {"N": [2.24, 2.25, 2.25, 2.26, 2.78]}, "guest_off_its_site_Å": 0.19, "largest_move_of_a_host_atom_Å": 0.61, "the_cell's_moment_μB": 0, "highest_filled_orbital": {"eV": 0.09, "percent_on_the_guest": 6}, "lowest_empty_orbital": {"eV": 5.14, "percent_on_the_guest": 2}}}}, "HSE06": {"moments_and_shares": "Hirshfeld's and Voronoi's, in our DFT code", "nearest_atoms_of_the_replaced_atom_Å": {"N": [1.63, 1.68, 1.71, 1.71]}, "by_charge": {"+1": {"nearest_atoms_Å": {"N": [2.21, 2.21, 2.29, 2.34]}, "guest_off_its_site_Å": 0.17, "largest_move_of_a_host_atom_Å": 0.69, "the_cell's_moment_μB": 2, "moment_on_the_guest_μB": 0.11, "highest_filled_orbital": {"eV": -0.17, "percent_on_the_guest": 2}, "lowest_empty_orbital": {"eV": 0.91, "percent_on_the_guest": 6}}, "0": {"nearest_atoms_Å": {"N": [2.22, 2.24, 2.24, 2.34]}, "guest_off_its_site_Å": 0.14, "largest_move_of_a_host_atom_Å": 0.6, "the_cell's_moment_μB": 1, "moment_on_the_guest_μB": 0.06, "highest_filled_orbital": {"eV": -0.1, "percent_on_the_guest": 4}, "lowest_empty_orbital": {"eV": 1.14, "percent_on_the_guest": 6}}, "-1": {"nearest_atoms_Å": {"N": [2.24, 2.25, 2.26, 2.26, 2.77]}, "guest_off_its_site_Å": 0.18, "largest_move_of_a_host_atom_Å": 0.62, "the_cell's_moment_μB": 0, "highest_filled_orbital": {"eV": 0.03, "percent_on_the_guest": 4}, "lowest_empty_orbital": {"eV": 5.82, "percent_on_the_guest": 1}}}}, "DD-RSH-CAM": {"moments_and_shares": "Hirshfeld's and Voronoi's, in our DFT code", "nearest_atoms_of_the_replaced_atom_Å": {"N": [1.63, 1.68, 1.71, 1.71]}, "by_charge": {"+1": {"nearest_atoms_Å": {"N": [2.21, 2.21, 2.29, 2.35, 2.75]}, "guest_off_its_site_Å": 0.18, "largest_move_of_a_host_atom_Å": 0.69, "the_cell's_moment_μB": 2, "moment_on_the_guest_μB": 0.12, "highest_filled_orbital": {"eV": -0.18, "percent_on_the_guest": 2}, "lowest_empty_orbital": {"eV": 2.11, "percent_on_the_guest": 7}}, "0": {"nearest_atoms_Å": {"N": [2.23, 2.24, 2.24, 2.34]}, "guest_off_its_site_Å": 0.15, "largest_move_of_a_host_atom_Å": 0.6, "the_cell's_moment_μB": 1, "moment_on_the_guest_μB": 0.06, "highest_filled_orbital": {"eV": -0.1, "percent_on_the_guest": 4}, "lowest_empty_orbital": {"eV": 2.36, "percent_on_the_guest": 7}}, "-1": {"nearest_atoms_Å": {"N": [2.24, 2.26, 2.26, 2.26, 2.78]}, "guest_off_its_site_Å": 0.18, "largest_move_of_a_host_atom_Å": 0.62, "the_cell's_moment_μB": 0, "highest_filled_orbital": {"eV": 0.03, "percent_on_the_guest": 4}, "lowest_empty_orbital": {"eV": 6.74, "percent_on_the_guest": 1}}}}}, "structure": {"host": {"relaxed_in": "r²SCAN", "relaxed_by": "our DFT code", "cell": {"a": 9.766, "b": 6.092, "c": 7.183, "beta": 132.7}, "sites": [["Al", "2a", 0, 0, 0], ["Al", "2a", 0.0951, 0, 0.6771], ["Al", "2a", 0.5158, 0, 0.004], ["Al", "4b", 0.2637, 0.2519, 0.5113], ["Al", "4b", 0.3422, 0.2447, 0.1726], ["B", "2a", 0.5887, 0, 0.6741], ["N", "2a", 0.3234, 0, 0.0039], ["N", "2a", 0.4203, 0, 0.671], ["N", "2a", 0.7938, 0, 0.9766], ["N", "2a", 0.9055, 0, 0.6749], ["N", "4b", 0.0727, 0.2707, 0.5221], ["N", "4b", 0.1504, 0.2458, 0.1743]], "starting_structure": "an ordered model of a disordered alloy, made by putting other elements into a structure from the Materials Project or the Crystallography Open Database and relaxing it with the learned potential PET-OMat"}, "defect_in_r²SCAN": {"supercell_vectors_Å": [[9.766, 0.0, 0.005], [4.883, -9.137, 0.003], [-0.018, 0.0, -10.558]], "the_16_nearest_atoms_from_the_guest_by_charge_Å": {"0": [["N", 0.53, 0.0, 2.17], ["N", 0.64, 1.89, -1.02], ["N", 0.64, -1.89, -1.02], ["N", -2.31, 0.0, 0.05], ["N", 2.81, 0.0, 0.07], ["Al", 2.34, 0.0, 1.9], ["Al", 2.44, 1.61, -0.86], ["Al", 2.44, -1.61, -0.86], ["Al", -0.06, -1.6, -2.68], ["Al", -0.06, 1.6, -2.68], ["Al", -0.06, -3.18, 0.05], ["Al", -0.06, 3.18, 0.05], ["Al", -2.56, 0.0, 1.91], ["Al", -2.64, 1.62, -0.85], ["Al", -2.64, -1.62, -0.85], ["Al", -0.07, -1.59, 2.81]], "-1": [["N", 0.5, 0.0, 2.18], ["N", 0.59, -1.9, -1.04], ["N", 0.59, 1.9, -1.04], ["N", -2.26, 0.0, 0.03], ["N", 2.78, 0.0, 0.05], ["Al", 2.31, 0.0, 1.89], ["Al", 2.39, 1.61, -0.88], ["Al", 2.4, -1.61, -0.88], ["Al", -0.14, 1.59, -2.68], ["Al", -0.14, -1.6, -2.68], ["Al", -0.14, 3.16, 0.03], ["Al", -0.14, -3.17, 0.03], ["Al", -2.62, 0.0, 1.81], ["Al", -2.68, 1.55, -0.82], ["Al", -2.68, -1.55, -0.82], ["Al", -0.14, -1.58, 2.79]]}}}, "notes": {"on all the methods": ["Charges from +1 to −1 were calculated, in a supercell of 96 atoms whose images lie 9.8 Å apart. There, at one mean-value k-point, away from Γ, VASP relaxed 20 defect structures with PBEsol, and then, with r²SCAN, the best at each charge that the defect held. A relaxation stops, often at its first step in the second functional, once it is predicted to gain under 4 meV more in the first or 8 meV in the second (16 after its first step), and that gain is counted. One that runs out of steps may have up to 50 meV left. The size correction (after Kumagai and Oba) uses a static permittivity of 8.9 to 9.6 by axis. Of the structures in PBEsol, 4 began from random distortions, at a charge of −1. Where PBEsol left other forms near the best there, the lowest few were relaxed in r²SCAN too. Last, two in PBEsol began from the best structure of a nearby charge. That stage found no clearly lower state that is counted.", "Only the nearest neighbours are listed, so longer bonds may be left out.", "Every value leaves out spin–orbit coupling, which in r²SCAN hardly changes the host's gap.", "The host was relaxed with its symmetry kept. On a coarser k-mesh that both codes took, VASP's gap with the supercell's PAW files differs from our DFT code's in HSE06 by −0.005 eV (−0.1%), and in DD-RSH-CAM by −0.019 eV (−0.3%).", "DD-RSH-CAM's share of exact exchange comes from the electronic permittivity in r²SCAN, and wasn't made self-consistent. Fitted to the screening in the random-phase approximation on r²SCAN's bands, its inverse range is 1.45 Å⁻¹.", "The search can still miss a lower structure. In 91 settled defects of a random sample, twelve further random starting structures at each charge that they held lowered the least energy at some Fermi level by over 0.1 eV in 11, in r²SCAN's first supercell. The median of those falls was 0.4 eV (17% of the gap), and the largest 1.9 eV. Counting unstable charges too, 27 of 424 states fell by over 0.1 eV. This record's values include no such further random structures.", "To scale any error here, 0.1 eV is 2% of this crystal's gap in HSE06. The tests and other runs of ours that the methods' notes cite mostly used earlier builds of the programs."], "on r²SCAN": ["Aligned by the mean electrostatic potential, HSE06's valence-band top lies 0.65 eV below r²SCAN's, and its conduction-band bottom 0.08 eV above r²SCAN's, whose gap is 4.35 eV with the supercell's settings. Unless it is said below, a deep level stays put while those edges move, so its depth changes by that edge's shift.", "With r²SCAN, VASP also relaxed the states that are stable or nearly so in a larger supercell, of 240 atoms whose images lie 14.4 Å apart, and corrected them likewise. That changed their energies by −0.10 eV at 0 with the hole trapped, −0.14 eV at 0 with the hole trapped in another way and −0.24 eV at −1. The results include those changes, while the structures are the first cell's. Any other charge takes the change of the nearest one that was repeated without a trapped carrier. Counting from the valence-band top, the first cell alone gave (0/−1) at 1.09 eV. A still larger cell might move (0/−1) and the formation energy by up to as much again, either way.", "At the level (0/−1) the hole is localised on a single N (one with 3 Al and 1 Ca neighbours). Its energy is taken from the orbital that it empties, in the distorted cell with that orbital filled, since r²SCAN would spread it out, and moves with the valence-band top from r²SCAN to HSE06. It isn't known whether the defect can turn positive, since no starting structure put a second hole into the first one's distortion.", "At a charge of −1, it has 4 N at 2.25 Å, where B had 4 N at 1.63 to 1.71 Å. At a charge of 0 the defect has the localised hole. 60% of its orbital is on one N, with 8% on one Ca and 21% in all on three more N nearby. The first N's 3 bonds to Al, of 1.82 Å, lengthen by 0.06 Å, and its bond to Ca, of 2.26 Å, lengthens by 0.05 Å.", "These energies put the crystal 135 meV per atom above its competing phases of other formulas, so it is taken as level with them, which narrows the chemical potentials' range or fixes them.", "At a charge of 0 the defect can capture an electron from the conduction-band bottom, which frees 4.13 eV. The atoms then move, by 1.2 amu^½ Å in mass-weighted distance, and give 0.69 eV to phonons, so the emission peaks at 3.45 eV. That relaxation includes its change of −0.03 eV from the first supercell to the larger one in r²SCAN, since that cell changed the two charges' energies unequally. Of the first supercell's 0.72 eV, 0.23 eV is the correction for the cell's size, mostly for the ions' polarisation beyond it. The motion and its forces are only those within the cell. By the forces that set off that motion, the phonons' mean energy is 82 meV, and so the Huang–Rhys factor is 8.4. That makes the band 0.56 eV wide at half its height in the cold, and 0.58 eV at 300 K. The two states' parabolas cross 4.3 eV up, which is the classical barrier to capture without light. Any error in HSE06's gap passes into these energies. Stiff modes rule the phonons' mean energy, so the Huang–Rhys factor is a lower bound. The electron is taken from its band's edge, though by this method it first traps itself in this crystal, by perhaps 0.32 eV, which would lower the zero-phonon line by as much. In our tests of an earlier version of this method in GaN, emission peaks were 0.15 to 0.9 eV too low, or 4 to 26% of its gap.", "With the Fermi level at the valence-band top, the formation energy is 4.06 eV at a charge of +1. By these runs that charge is never stable, and in a larger cell the defect may not keep it.", "N₂ is taken as no richer than at 1000 K and 1 bar, and all else is at 0 K. With the Fermi level less than 3.55 eV below the conduction-band bottom its energy is below zero, so it would form until it had pushed the Fermi level back. No growth is in equilibrium with so unstable a crystal. ", "The supercell's shape and volume were held, and the strain around this Ca reaches its images, so the formation energies may be too high or too low.", "HSE06 often makes so wide a gap too narrow, by a few tenths of an eV or, in the widest, by over 2 eV, so levels may lie further from one edge or both than is given, and one just inside the true gap may be missed. The edges' error also passes into the formation energies of charged states, and of those with a shallow or localised carrier.", "The chemical potentials rest on energies at 0 K in r²SCAN, by our DFT code, of the elements, the host and any competing phases, each relaxed within its symmetry and searched for lower magnetic states in small cells. Those phases were picked from lists of known and predicted crystals by earlier calculations and learned potentials' estimates, so one may have been missed. Unmeasured cells that seem to be only the host with a little of the guest weren't counted.", "The potentials depend on a compound of which our lists have no measured structure. If it isn't really so stable, the defect would usually cost less."], "on HSE06": ["Our DFT code then relaxed the perfect cell and five of the defect's structures in HSE06, on the same lattice. The perfect cell's atoms moved by up to 0.01 Å, which gained 0.01 eV, and the defect's structures were given the same moves beforehand. The valence-band top and the gap of 5.04 eV are HSE06's by our DFT code for the crystal's own cell, whose atoms were relaxed likewise, but on a k-mesh and with its symmetry kept. That narrowed the gap by 0.04 eV.", "At each structure's end our DFT code searched for a lower electronic state, with the net spin free. The atoms were held in that search, so it can miss a state that is lower only once they have moved. For the states that count it found none more than 0.03 eV lower.", "At a charge of +1 the defect was also relaxed from this hybrid's state at a charge of 0, with a further hole put on another N nearby, which gave the state that counts, whose gain on relaxing is from there. It takes the larger supercell's change at 0, whatever is said of its own charge.", "With r²SCAN, VASP also relaxed the states that are stable or nearly so in a larger supercell, of 240 atoms whose images lie 14.4 Å apart, and corrected them likewise. That changed their energies by −0.10 eV at 0 and −0.24 eV at −1. HSE06 wasn't run in that cell, and its energies at those charges are given the same changes. A still larger cell might move a level by up to as much again, either way. Any other charge takes the change of the nearest one that was repeated without a trapped carrier. Where its own hole is spread and not trapped, that state takes the change of the one without it.", "As the Fermi level rises through the gap, the defect's charge goes from +1 to 0, then −1. (+1/0) lies 0.13 eV above the valence-band top and 4.91 eV below the conduction-band bottom. (0/−1) lies 0.50 eV above the valence-band top and 4.54 eV below the conduction-band bottom.", "Counting from the valence-band top, the study from r²SCAN's energies, in HSE06's gap of 5.08 eV on r²SCAN's structure, has (0/−1) at 0.95 eV. That study's energy at a charge of 0 isn't plain r²SCAN's, whose self-interaction tends to spread a carrier. The trapped hole's energy is taken from its orbital, as calculated in the same structure without that carrier.", "At a charge of −1, it has 4 N at 2.25 Å, where B had 4 N at 1.63 to 1.71 Å. At a charge of 0, with one unpaired electron and 59% of the atoms' spin on one N, it has 4 N at 2.22 to 2.34 Å, where B had 4 N at 1.63 to 1.71 Å. At a charge of +1, with two unpaired electrons and 60% of the atoms' spin on two N, it has 4 N at 2.21 to 2.34 Å, where B had 4 N at 1.63 to 1.71 Å.", "The defect's own relaxation in HSE06 gained 0.58 eV at +1, 0.01 eV at 0 and 0.01 eV at −1. With self-interaction taken out, the study in r²SCAN traps a hole 0.95 eV from the valence-band top, at a charge of 0. Methods can differ by half an eV or more on such a carrier, even on one structure.", "At a charge of 0 the defect can capture an electron from the conduction-band bottom, which frees 4.54 eV. The atoms then move, by 1.2 amu^½ Å in mass-weighted distance, and give 0.81 eV to phonons, so the emission peaks at 3.73 eV. Of that relaxation, 0.23 eV is the correction for the cell's size, mostly for the ions' polarisation beyond it. The motion and its forces are only those within the cell. By the forces that set off that motion, the phonons' mean energy is 81 meV, and so the Huang–Rhys factor is 10. That makes the band 0.60 eV wide at half its height in the cold, and 0.63 eV at 300 K. The two states' parabolas cross 4.3 eV up, which is the classical barrier to capture without light. Any error in HSE06's gap passes into these energies. Stiff modes rule the phonons' mean energy, so the Huang–Rhys factor is a lower bound. This hybrid's light, as it's calculated here, wasn't checked against measurement.", "HSE06 often makes so wide a gap too narrow, by a few tenths of an eV or, in the widest, by over 2 eV, so levels may lie further from one edge or both than is given, and one just inside the true gap may be missed.", "The search can miss holes that are trapped on separate anions, and the hybrid was given a further start for them only where its notes say so, on one choice of atoms. So a state with several holes may lie lower than any here, by some tenths of an eV or more, which would move or add levels on the valence band's side.", "A further hole began with its spin parallel to the others. "], "on DD-RSH-CAM": ["Our DFT code then relaxed the perfect cell and five of the defect's structures in DD-RSH-CAM, on the same lattice. The perfect cell's atoms hardly moved. The valence-band top and the gap of 5.89 eV are DD-RSH-CAM's by our DFT code for the crystal's own cell, whose atoms were relaxed likewise, but on a k-mesh and with its symmetry kept. That hardly changed the gap. DD-RSH-CAM's share of exact exchange falls from 100% at short range to 23% at long range, which is the inverse of the crystal's electronic permittivity, and is half way between at 0.3 Å.", "At each structure's end our DFT code searched for a lower electronic state, with the net spin free. The atoms were held in that search, so it can miss a state that is lower only once they have moved. For the states that count it found none more than 0.03 eV lower.", "At a charge of +1 the defect was also relaxed from this hybrid's state at a charge of 0, with a further hole put on another N nearby, which gave the state that counts, whose gain on relaxing is from there. It takes the larger supercell's change at 0, whatever is said of its own charge.", "With r²SCAN, VASP also relaxed the states that are stable or nearly so in a larger supercell, of 240 atoms whose images lie 14.4 Å apart, and corrected them likewise. That changed their energies by −0.10 eV at 0 and −0.24 eV at −1. DD-RSH-CAM wasn't run in that cell, and its energies at those charges are given the same changes. A still larger cell might move a level by up to as much again, either way. Any other charge takes the change of the nearest one that was repeated without a trapped carrier. Where its own hole is spread and not trapped, that state takes the change of the one without it.", "As the Fermi level rises through the gap, the defect's charge goes from +1 to 0, then −1. (+1/0) lies 0.75 eV above the valence-band top and 5.15 eV below the conduction-band bottom. (0/−1) lies 1.12 eV above the valence-band top and 4.78 eV below the conduction-band bottom.", "Counting from the valence-band top, the study from r²SCAN's energies, in HSE06's gap of 5.1 eV, has (0/−1) at 0.95 eV. That puts (0/−1) 4.13 eV below HSE06's conduction-band bottom. That study's energy at a charge of 0 isn't plain r²SCAN's, whose self-interaction tends to spread a carrier. The trapped hole's energy is taken from its orbital, as calculated in the same structure without that carrier.", "At a charge of −1, it has 4 N at 2.26 Å, where B had 4 N at 1.63 to 1.71 Å. At a charge of 0, with one unpaired electron and 65% of the atoms' spin on one N, it has 4 N at 2.23 to 2.34 Å, where B had 4 N at 1.63 to 1.71 Å. At a charge of +1, with two unpaired electrons and 66% of the atoms' spin on two N, it has 4 N at 2.21 to 2.35 Å, where B had 4 N at 1.63 to 1.71 Å.", "The defect's own relaxation in DD-RSH-CAM gained 0.54 eV at +1, 0.02 eV at 0 and 0.01 eV at −1. With self-interaction taken out, the study in r²SCAN traps a hole 0.95 eV from the valence-band top, at a charge of 0. Methods can differ by half an eV or more on such a carrier, even on one structure.", "At a charge of 0 the defect can capture an electron from the conduction-band bottom, which frees 4.78 eV. The atoms then move, by 1.2 amu^½ Å in mass-weighted distance, and give 0.86 eV to phonons, so the emission peaks at 3.92 eV. Of that relaxation, 0.24 eV is the correction for the cell's size, mostly for the ions' polarisation beyond it. The motion and its forces are only those within the cell. By the forces that set off that motion, the phonons' mean energy is 81 meV, and so the Huang–Rhys factor is 11. That makes the band 0.62 eV wide at half its height in the cold, and 0.65 eV at 300 K. The two states' parabolas cross 4.5 eV up, which is the classical barrier to capture without light. Any error in DD-RSH-CAM's gap passes into these energies. Stiff modes rule the phonons' mean energy, so the Huang–Rhys factor is a lower bound. This hybrid's light, as it's calculated here, wasn't checked against measurement.", "The search can miss holes that are trapped on separate anions, and the hybrid was given a further start for them only where its notes say so, on one choice of atoms. So a state with several holes may lie lower than any here, by some tenths of an eV or more, which would move or add levels on the valence band's side.", "A further hole began with its spin parallel to the others. "]}, "run_times": ["HSE06 single point, with a search for lower states, in our DFT code, 2 runs (96 atoms): 156 to 184 s each on 8 vCPUs (AMD EPYC, Intel Xeon).", "HSE06 relaxation, with a search for lower states, in our DFT code, 6 runs (96 atoms): 151 to 1,231 s each on 8 vCPUs (AMD EPYC, Intel Xeon).", "HSE06 band edges of the host in our DFT code (16 atoms): 18 s on 16 vCPUs (AMD EPYC).", "HSE06 relaxation of the host's own cell in our DFT code (16 atoms): 50 s on 8 vCPUs (AMD EPYC).", "HSE06 band edges of the host in our DFT code (16 atoms): 128 s on 8 vCPUs (Intel Xeon).", "DD-RSH-CAM single point, with a search for lower states, in our DFT code, 2 runs (96 atoms): 133 to 243 s each on 8 vCPUs (AMD EPYC).", "DD-RSH-CAM relaxation, with a search for lower states, in our DFT code, 6 runs (96 atoms): 151 to 1,493 s each on 8 vCPUs (AMD EPYC, Intel Xeon).", "DD-RSH-CAM band edges of the host in our DFT code (16 atoms): 27 s on 16 vCPUs (AMD EPYC).", "DD-RSH-CAM relaxation of the host's own cell in our DFT code (16 atoms): 93 s on 8 vCPUs (AMD EPYC).", "DD-RSH-CAM band edges of the host in our DFT code (16 atoms): 83 s on 8 vCPUs (AMD EPYC).", "HSE06 single point of a reference in our DFT code, 2 runs (1 to 12 atoms): 14 to 19 s each on 8 vCPUs (AMD EPYC).", "r²SCAN single point, with a search for lower states, in our DFT code, 3 runs (96 atoms): 30 to 41 s each on 8 vCPUs (AMD EPYC).", "r²SCAN single point of a reference in our DFT code, 2 runs (1 to 12 atoms): 3 s each on 8 vCPUs (AMD EPYC)."]}